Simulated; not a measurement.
{"formula": "Pb3As2Te2S4", "space_group": "R-3m", "property": "electric field gradients and quadrupole couplings", "method": {"name": "r²SCAN+rVV10", "program": "dft", "known_error": "In our tests on 74 crystals, 83 quadrupole couplings of various elements lay typically 10% from the measured ones, and within 25% four times in five, though small ones can be far off."}, "notes": ["The gradients are for atoms at rest. Vzz is the tensor's principal value of largest size. A coupling is the size of eQVzz/h, for the isotope's tabulated quadrupole moment Q (Stone, IAEA, INDC(NDS)-0833, 2021). A site's number counts its element's sites in the structure's order.", "Spin–orbit coupling is left out, which can move the gradients at and beside Pb and Te. In our tests it moved some heavy elements' by next to nothing, and Bi's in Bi₂Se₃ by over half.", "We haven't compared a gradient at Pb1 and Pb2 with measurement, so the known error doesn't cover it.", "The remaining notes are on the crystal's structure and ground state.", "The ground state's two gaps alone don't show whether spin–orbit coupling has inverted the bands.", "Without spin–orbit coupling, the gap in r²SCAN+rVV10 of a compound of Pb, Bi or Po can be far wider than the real one, as it is in PbTe and Bi₂Te₃.", "With spin–orbit coupling a gap in r²SCAN+rVV10 is usually too narrow, unless the bands are inverted, so it needn't be nearer the real one than the gap without."], "structure": {"cell": {"a": 4.052, "c": 60.168}, "sites": [["Pb", "3a", 0, 0, 0], ["Pb", "6c", 0, 0, 0.2739], ["As", "6c", 0, 0, 0.4474], ["Te", "6c", 0, 0, 0.1935], ["S", "6c", 0, 0, 0.0884], ["S", "6c", 0, 0, 0.3629]], "relaxed_in": "r²SCAN+rVV10", "starting_structure": "a calculated one, made by putting other elements into a structure from the Materials Project or the Crystallography Open Database and relaxing it with the learned potential PET-OMat"}, "values": {"sites": {"Pb1": {"Vzz_1e21_V_per_m2": -1.79, "asymmetry": 0.0}, "Pb2": {"Vzz_1e21_V_per_m2": -1.34, "asymmetry": 0.0}, "As": {"Vzz_1e21_V_per_m2": -1.8, "asymmetry": 0.0, "Vzz_axis": "along c", "isotope": "75As", "quadrupole_coupling_size_MHz": 13.5, "highest_NQR_line_MHz": 6.77}, "Te": {"Vzz_1e21_V_per_m2": -13.0, "asymmetry": 0.0}, "S1": {"Vzz_1e21_V_per_m2": 0.3, "asymmetry": 0.0, "isotope": "33S", "quadrupole_coupling_size_MHz": 0.501, "highest_NQR_line_MHz": 0.25}, "S2": {"Vzz_1e21_V_per_m2": 1.69, "asymmetry": 0.0, "isotope": "33S", "quadrupole_coupling_size_MHz": 2.84, "highest_NQR_line_MHz": 1.42}}}, "ground_state": {"method": "r²SCAN+rVV10", "program": "dft", "energy_above_hull_meV_per_atom": 37, "magnetic_order": "none"}, "notes_on_the_results": {"notes": ["By Löwdin's projections, As's p orbital along the axis of Vzz holds 0.96 electrons, and the two across it 0.93 each on average. These counts move charge from anions to cations, so they compare only between sites with like neighbours, and to about 0.03 electron. In our tests an imbalance of under 0.2 electron followed the gradient poorly."]}, "run_times": {"this_property": ["r²SCAN+rVV10 single point with electric field gradients (11 atoms, 169 k-points): 20 s on 4 vCPUs (Intel Xeon).", "r²SCAN+rVV10 single point (11 atoms, 169 k-points): 42 s on 4 vCPUs (Intel Xeon).", "Together these used 4.1 vCPU-minutes."]}}